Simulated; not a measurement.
{"formula": "NiPd2Zn", "space_group": "I4/mmm", "property": "Bader charges", "method": {"name": "r²SCAN, with Bader's analysis of the density", "program": "our DFT code", "known_error": "In our tests on over 100 crystals, our DFT code's and VASP's mean charges of an element differed by 0.01 e in the median, and by about 0.3 e at most, in perchlorates, where our DFT code's match a calculation with all the electrons."}, "notes": ["A Bader charge is not an oxidation state: in a salt it's usually smaller, and in an alloy it also counts how the atoms share the space.", "Our own script averages the atoms' charges, and gives any maximum of the density on a bond between two like atoms of a non-metal or metalloid to those atoms.", "Electrons between the atoms, as in an electride, count as an atom's unless the density has a maximum there.", "The remaining notes are on the crystal's structure and ground state.", "A non-collinear magnetic order, of which none was calculated, may be lower.", "r²SCAN can give a metal moments that are too large, or that the real one lacks, and can choose the wrong order."], "caution": "The crystal's structure or ground state is in some doubt; see the notes after the results.", "structure": {"cell": {"a": 3.997, "c": 6.725}, "sites": [["Ni", "2a", 0, 0, 0], ["Pd", "4d", 0, 0.5, 0.25], ["Zn", "2b", 0, 0, 0.5]], "relaxed_in": "r²SCAN", "starting_structure": "a calculated one from the Alexandria database"}, "values": {"mean_charges_e": {"Ni": 0.25, "Pd": -0.37, "Zn": 0.5}, "mean_basin_volumes_Å3": {"Ni": 11.2, "Pd": 15.9, "Zn": 10.8}}, "ground_state": {"method": "r²SCAN", "program": "our DFT code", "energy_above_hull_meV_per_atom": 77, "magnetic_order": "ferromagnetic", "kind_of_order_is_decided_in_this_method": false}, "notes_on_the_results": {"notes": ["The remaining notes are on the crystal's structure and ground state.", "The magnetic order is undecided, since the lowest states are too close to rank with confidence."]}, "run_times": {"this_property": ["Our DFT code, r²SCAN single point with Bader charges (4 atoms, 4,608 k-points, spin-polarised): 87 s on 4 vCPUs (Intel Xeon)."]}}